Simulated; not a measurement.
{"formula": "Na2Ta4O11", "space_group": "R-3c", "property": "effective masses", "method": {"name": "r²SCAN without spin–orbit coupling or phonons, as the bare bands' conductivity masses, averaged over each edge's carriers at 300 K", "program": "The DFT code and BoltzTraP2 26.3.1", "known_error": "We have no test on bands as narrow as its holes', whose masses depend strongly on the functional, and whose real carriers often hop as small polarons, while in our tests the electrons' masses of 12 semiconductors were 8% off HSE06's."}, "notes": ["A carrier's mass is the harmonic mean over directions.", "The distance to the next band is the least at one k-point, among the states within 0.1 eV of the edge.", "Spin–orbit coupling on its heavy atoms can change the masses markedly.", "Coordinates of k are in the reciprocal axes of the conventional cell.", "The remaining notes are on the crystal's structure and ground state.", "In a wide-gap oxide of Ti, V, Nb, Ta, Mo or W, the gap in r²SCAN is typically 0 to 15% below the measured edge of absorption, by our tests.", "With spin–orbit coupling a gap in r²SCAN is usually too narrow, so it needn't be nearer the real one than the gap without."], "caution": "The crystal's structure or ground state is in some doubt; see the notes after the results.", "values": {"electron_mass_mₑ": 1.9, "electron_masses_by_direction_mₑ": {"in the ab plane": 2.2, "along c": 1.5}, "electron_density_of_states_mass_mₑ": 6.6, "effective_density_of_conduction_states_at_300_K_per_cm3": 4.3e+20, "conduction_bottom_at": "zone-boundary point k = (0, 0.5, 1)", "distance_to_the_next_conduction_band_eV": 0.0, "hole_mass_mₑ": 3.8, "hole_masses_by_direction_mₑ": {"in the ab plane": 3.0, "along c": 8.6}, "hole_density_of_states_mass_mₑ": 5.8, "effective_density_of_valence_states_at_300_K_per_cm3": 3.5e+20, "valence_top_at": "Γ", "distance_to_the_next_valence_band_eV": 0.0}, "structure": {"cell": {"a": 6.212, "c": 36.685}, "sites": [["Na", "12c", 0, 0, 0.1655], ["Ta", "6b", 0, 0, 0], ["Ta", "18e", 0.3633, 0, 0.25], ["O", "12c", 0, 0, 0.0939], ["O", "18e", 0.752, 0, 0.25], ["O", "36f", 0.0319, 0.2775, 0.5307]], "relaxed_in": "r²SCAN", "starting_structure": "a measured one from the Crystallography Open Database"}, "ground_state": {"method": "r²SCAN", "program": "dft", "energy_above_hull_meV_per_atom": 0, "magnetic_order": "none"}, "notes_on_the_results": {"notes": ["Two bands meet at the valence top, to within 5 meV.", "The remaining notes are on the crystal's structure and ground state.", "The ground state's band edges weren't searched for again with spin–orbit coupling, so its gap with that may be too wide."]}, "run_times": {"this_property": ["r²SCAN single point with band energies, 5 runs (34 atoms, 32 k-points): from 11 s (bands at 28 k-points) to 2.4 min (bands at 320 k-points) on 16 vCPUs, summing to 4.5 min.", "r²SCAN single point with band energies (34 atoms, 32 k-points, bands at 1 k-point): 14 s on 4 vCPUs (AMD EPYC).", "BoltzTraP2, band interpolation and Boltzmann transport (34 atoms, 14 bands, 278 irreducible k-points): 8 s on 4 vCPUs (AMD EPYC).", "Together these used 73 vCPU-minutes."]}}